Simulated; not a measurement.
{"formula": "MnB", "space_group": "Cmcm", "property": "magnetic ground state among collinear orders", "method": {"name": "r²SCAN", "program": "dft", "known_error": "On metals of V to Ni other than oxides and halides in our tests, it told rightly whether a magnet has a net moment or is an antiferromagnet in 82 of 96, made strong magnets' net moments 14% too large on average, and gave moments to 13 of 22 that have no magnetic order. Its competing phases and elements may have used any of our builds. Put on one zero, their energies agreed within 0.13 meV per atom in nine of ten, but about one magnetic run in fifty ended in another state."}, "notes": ["The moments are spins alone, and a site's is that within a sphere whose radius is about 0.4 of its atom's shortest bond.", "The polarisation is averaged over about 0.1 eV.", "Moments that are too large can reverse the polarisation's sign, as they do in iron.", "In our tests r²SCAN made most magnetic metals' net moments too large, a few by over half. A weak moment can be several times too large, and even a large one may not be real."], "caution": "Some of these results are doubtful; see the notes after them.", "structure": {"cell": {"a": 2.972, "b": 7.625, "c": 2.945}, "sites": [["Mn", "4c", 0, 0.1441, 0.25], ["B", "4c", 0, 0.4316, 0.25]], "relaxed_in": "r²SCAN", "starting_structure": "a calculated one from the Materials Cloud three-dimensional crystals database, as copied in the data set Massive Atomic Diversity"}, "values": {"magnetic_order": "ferromagnetic", "kind_of_order_is_decided_in_this_method": true, "net_moment_μB_per_formula_unit": 2.09, "magnetisation_T": 1.46, "site_moments_μB": {"Mn": 2.16, "B": -0.11}, "spin_polarisation_at_fermi_level_percent": 8, "list_of_orders": [{"order": "parallel spins", "energy_meV_per_magnetic_atom": 0}, {"order": "spins opposed in 1/6 of the Mn–Mn pairs at 2.64 Å and half at 4.09 Å", "energy_meV_per_magnetic_atom": 4.8}, {"order": "spins opposed in 1/3 of the Mn–Mn pairs at 2.64 Å and all at 4.09 Å", "energy_meV_per_magnetic_atom": 11.5}, {"order": "spins opposed in 1/4 of the Mn–Mn pairs at 2.64 Å and none at 4.09 Å", "energy_meV_per_magnetic_atom": 67}, {"order": "spins opposed in all of the Mn–Mn pairs at 2.64 Å and none at 4.09 Å", "energy_meV_per_magnetic_atom": 201}]}, "measured": ["Measured: saturation moment per atom 0.77 μB (10 K, vibrating-sample magnetometry)."], "ground_state": {"method": "r²SCAN", "program": "dft", "energy_above_hull_meV_per_atom": 11}, "notes_on_the_results": {"notes": ["By their coarse meshes of k-points, the list's energies can be several meV off.", "The crystal lies 11 meV per atom above another structure of this formula, a measured one (COD 4003013) in space group Pnma.", "This is the lowest state found from 18 collinear starts. The list's distances and energies, per Mn, are from rougher runs with fewer k-points, on the structure relaxed from parallel spins. With the two compared states relaxed and with the full k-points, the best other state of short period (spins opposed in 1/3 of the pairs at 2.64 Å and all at 4.09 Å) lies 5.4 meV per Mn higher. An order that turns over less often, as with two layers up and two down, or unevenly, as with one spin in four, lies closer to parallel spins, at +4.8 meV per Mn in the rougher runs, but isn't counted as the best other state. The list leaves out further states, from +93 up.", "The best other state, which lay at +11.5 meV per Mn in the rougher runs, has relaxed into a structure that differs from the ground state's by a strain of up to 1.6%. A start with parallel spins that is relaxed from there reaches no clearly lower form."]}}